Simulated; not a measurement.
{"formula": "Y2FeGe4", "space_group": "Amm2", "property": "orbital make-up of the electronic states", "method": {"name": "r²SCAN, with Löwdin's projections of the states", "program": "our DFT code", "known_error": "In our tests on 61 crystals, our DFT code and VASP agreed within 0.05 eV on a centre and 1 point on a share nine times in ten, but another choice of orbitals often changes a share by 10 to 60% of itself, and typically moves a centre by 0.1 eV, or by 0.3 for an early metal's d and 0.7 for a metal's p."}, "notes": ["Our DFT code projects the states on free atoms' orbitals, made orthogonal by Löwdin's method, and our own script averages over energy, so counts and shares are approximate.", "A shell's centre is the mean energy of the middle 80% of its filled states, over all its element's atoms, and its marks are the means around their 10% and 90% points. Its count includes its share of the bonds, so a formally empty shell has one too.", "Energies are from the Fermi level, and states are counted down to −12 eV, or −17 for Y 4d, Ge 4s and Ge 4p. A shell may have gaps between its marks, so its centre is a mean and needn't be a level. Weight in a distant band can pull a mark far out, and the centre too.", "Densities of states are of both spins, and are converged to about 5%, except beside narrow peaks and in dips. Those at the Fermi level are averaged over about 0.1 eV, so beside a steep edge they take in its tail.", "The rest of the states lies in shells that aren't named, such as most elements' outer s, or in no orbital, as between the atoms. Most metals' empty p shells aren't projected on, so their neighbours' counts and shares take in part of that weight.", "The d shell of Y is wide enough to take in part of the neighbours' states, so its weight in the filled states and at the Fermi level can be too high.", "The remaining notes are on the crystal's structure and ground state.", "r²SCAN puts the magnetic metals Cr, Fe and Co too low in energy beside many of their compounds, so one that has been made can seem unstable, most of all where that element is among its competing phases.", "r²SCAN can give a metal moments that are too large, or that the real one lacks, and can choose the wrong order."], "caution": "The crystal's structure or ground state is in some doubt; see the notes after the results.", "values": {"filled_shells": {"Y 4d": {"electrons_per_atom": 2.1, "centre_eV": -2.7, "lower_mark_eV": -8.5, "upper_mark_eV": -0.5}, "Fe 3d": {"electrons_per_atom": 6.9, "centre_eV": -2.5, "lower_mark_eV": -4.4, "upper_mark_eV": -0.7}, "Ge 4s": {"electrons_per_atom": 1.4, "centre_eV": -8.79, "lower_mark_eV": -11.0, "upper_mark_eV": -4.4}, "Ge 4p": {"electrons_per_atom": 2.8, "centre_eV": -3.08, "lower_mark_eV": -7.1, "upper_mark_eV": -0.9}}, "states_at_the_fermi_level_per_eV_per_atom": 0.39, "mean_states_per_eV_per_atom_in_ranges_from_the_fermi_level": {"−1.5 to 0 eV": 0.56, "−0.3 to 0 eV": 0.42, "0 to 0.3 eV": 0.42, "0 to 1.5 eV": 0.43}, "shares_at_the_fermi_level_percent": {"Fe 3d": 33, "Y 4d": 30, "Ge 4p": 29, "Ge 4s": 4, "the rest": 4}, "states_at_the_fermi_level_per_eV_per_atom_of_its_element": {"Y 4d": 0.4, "Fe 3d": 0.91, "Ge 4s": 0.028, "Ge 4p": 0.2}}, "structure": {"cell": {"a": 4.068, "b": 4.201, "c": 16.111}, "sites": [["Y", "2a", 0, 0, 0], ["Y", "2b", 0.5, 0, 0.2108], ["Fe", "2a", 0, 0, 0.7961], ["Ge", "2a", 0, 0, 0.3623], ["Ge", "2a", 0, 0, 0.6512], ["Ge", "2b", 0.5, 0, 0.5517], ["Ge", "2b", 0.5, 0, 0.8653]], "relaxed_in": "r²SCAN", "starting_structure": "a calculated one, made by putting other elements into a structure from the Materials Project or the Crystallography Open Database and relaxing it with the learned potential PET-OMat"}, "ground_state": {"method": "r²SCAN", "program": "our DFT code", "energy_above_hull_meV_per_atom": 29, "magnetic_order": "antiferromagnetic"}, "notes_on_the_results": {"notes": ["Within 1.5 eV of the Fermi level the density of states, per eV and atom and averaged over about 0.1 eV, is highest (0.75) at −1.15 eV. Within 1.5 eV of the Fermi level it is lowest (0.33) at +0.80 eV.", "The remaining notes are on the crystal's structure and ground state.", "Against the structure on which the magnetic orders were first compared, the lowest one's relaxation strains the crystal by up to 1.9% and shifts atoms by up to 0.07 Å."]}, "run_times": {"this_property": ["Our DFT code, r²SCAN single point with density of states (28 atoms, 225 k-points, 1,296-point k-mesh for the density of states, spin-polarised): 9.0 min on 16 vCPUs (AMD EPYC)."]}}